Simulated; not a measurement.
{"formula": "Cu3Au", "space_group": "Pm-3m", "property": "the elastic constants, and the bulk, shear and Young's moduli", "method": {"name": "small strains, starting from the crystal as relaxed in rVV10", "program": "VASP 6.6.1", "run_in": "rVV10", "as_run": ["VASP strained the relaxed crystal, in rVV10."], "in_general": "The cell is strained slightly along each independent direction, its atoms are relaxed, and the elastic constants are read from the stresses, in the ground state's own method and magnetic order. The moduli are Hill's means for a dense polycrystal at 0 K. They say how a perfect crystal gives at first, and nothing of when it yields or breaks. Our DFT code, VASP or ABINIT gives the forces and stresses, and our own scripts fit the constants to them. Outside our DFT code they also relax the atoms, and they correct VASP's stress for its cutoff."}, "notes": ["VASP strained the relaxed crystal, in rVV10."], "values": {"bulk_modulus_in_GPa": 137, "shear_modulus_in_GPa": 42, "Young's_modulus_in_GPa": 115}, "structure": {"cell": {"a": 3.809}, "sites": [["Cu", "3c", 0, 0.5, 0.5], ["Au", "1a", 0, 0, 0]], "relaxed_in": "rVV10", "starting_structure": "a measured one from the Crystallography Open Database"}, "notes_on_the_results": {"notes": ["Elastic constants in GPa (atoms relaxed under strains of about 2%): C₁₁ = 169, C₁₂ = 121, C₄₄ = 61.8.", "A polycrystal, by Hill's mean: bulk modulus 137 GPa, shear modulus 42.3 GPa, Young's modulus 115 GPa, Poisson's ratio 0.36."]}, "run_times": {"this_calculation": ["The learned potential PET-OMat, finite-difference Hessian to precondition DFT's relaxation, 2 runs (4 atoms): 1 s each on 4 vCPUs (AMD EPYC).", "VASP, rVV10 relaxation in a fixed cell for the elastic constants, 2 runs (4 atoms, 19×19×19 k-mesh, 1 step): 3.4 to 5.3 min each on 16 vCPUs (AMD EPYC).", "Together these used 2.3 vCPU-hours."]}}